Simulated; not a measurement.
{"formula": "Cr1.5V1.5Ge", "space_group": "Pm-3n", "property": "random alloy", "of": {"alloy": "(Cr1-xVx)3Ge", "x": 0.5}, "method": {"name": "r²SCAN on a special quasirandom cell of 64 atoms, at 0 K and without the entropy of mixing", "program": "The DFT code, and icet 4.0 for the arrangement", "known_error": "We have no test on such alloys, and in our tests on eight alloys of two metals, the mixing energy missed the measured or fitted one by 17 meV per atom on average, and by 48 in Cu–Au."}, "notes": ["In our tests on metals, r²SCAN made strong magnets' moments 14% too large on average, and gave moments to many that have no magnetic order, which can also shift a mixing energy.", "The formation energy is relative to bcc V, antiferromagnetic bcc Cr and diamond Ge.", "r²SCAN puts the magnetic metals Cr, Fe and Co too low in energy beside many of their compounds, so one that has been made can seem unstable, most of all where that element is among its competing phases. In our tests, the formation energies of CoSb, Co₂P, Zr₂Co, HfCo₂, FeGe, FeSi and Cr₃Si lay about 0.1 to 0.2 eV per atom above measured ones, but those of Pt's alloys with Cr or Fe (CrPt₃, FePt, FePt₃ and Fe₃Pt) lay about as far below."], "values": {"mixing_energy_meV_per_atom": -28.7, "interaction_parameter_eV_per_shared_site": -0.153, "formation_energy_eV_per_atom": -0.206, "net_spin_moment_μB_per_atom": 0.0, "mean_sizes_of_spin_moments_in_atomic_spheres_μB": {"V": 0.29, "Cr": 1.19}, "density_g_per_cm3": 7.45, "volume_Å3_per_atom": 12.65, "volume_above_vegards_law_percent": -2.9}, "structure": {"cell": {"a": 4.66}, "sites": [[{"Cr": 0.5, "V": 0.5}, "6c", 0.25, 0, 0.5], ["Ge", "2a", 0, 0, 0]], "relaxed_in": "r²SCAN", "starting_structure": "one between the relaxed Cr3Ge and V3Ge, both begun in the structure of Cr3Ge, which is a calculated one from the Materials Project"}, "ground_state": {"method": "r²SCAN", "program": "dft", "energy_above_hull_meV_per_atom": 49}, "notes_on_the_results": {"notes": ["Among measured and predicted phases the hull is of V5Ge3 (I4/mcm), VCr2Ge (Fm-3m) and Cr, and lies 78 meV per atom below the end members in this structure, from which the mixing energy is taken.", "The mixing energy takes the end members on the cell's own k-points, and would be −28.7 meV per atom with them on their usual meshes. In our tests on small cells of metals, the k-points left errors of up to 4 meV per atom in the mixing energy.", "The cell's spins were started in the antiferromagnetic order that was found for Cr3Ge. Another cell, which was started in V3Ge's order, gave a mixing energy of −28.0 meV per atom, at x = 0.5. No other start was tried, so a lower state may exist, and a real alloy's spins may be disordered. The mixing energy is taken from each end member's own lowest state, which for V3Ge is ferromagnetic.", "Of its spins, 1 of the 23 on Cr ended reversed.", "The structure is the supercell's average, in Cr3Ge's symmetry, and the atoms lie up to 0.04 Å from its sites. A learned potential took the relaxation's first steps, and DFT finished it.", "Another structure of this formula, one from OQMD in space group R32, lies 8 meV per atom below the crystal. That structure has a formation energy of −0.214 eV per atom and 12.6 Å³ per atom, and is listed with 8 atoms in its primitive cell. On its own mesh of k-points, that structure's gap is zero in r²SCAN."]}, "run_times": {"this_property": ["r²SCAN single point, 24 runs: from 5 s (8 atoms, 432 k-points, light settings) to 38 s (8 atoms, 864 k-points, spin-polarised) on 4 vCPUs (AMD EPYC), summing to 6.1 min.", "r²SCAN single point, 8 runs (16 atoms, spin-polarised, light settings): from 8 s (6×6×6 k-mesh) to 16 s (250 k-points) on 16 vCPUs (AMD EPYC), summing to 85 s.", "r²SCAN relaxation, 2 runs (8 atoms, 500 k-points, 6 steps): 6 to 7 s each on 4 vCPUs (AMD EPYC).", "r²SCAN relaxation, 3 runs (spin-polarised): from 15 s (8 atoms, 500 k-points, 6 steps) to 31 s (16 atoms, 180 k-points, 8 steps) on 16 vCPUs (AMD EPYC), summing to 71 s.", "r²SCAN single point with band energies (8 atoms, 864 k-points, bands at 213 k-points, spin-polarised): 23 s on 16 vCPUs (AMD EPYC).", "The learned potential PET-OMat, first guess at the structure, which DFT may not use (8 atoms): 11 s on 4 vCPUs (AMD EPYC).", "r²SCAN single point, 12 runs (8 atoms): from 8 s (500 k-points, light settings) to 63 s (500 k-points, spin-polarised, light settings) on 4 vCPUs (Intel Xeon), summing to 5.9 min.", "r²SCAN single point, 10 runs (spin-polarised): from 6 s (16 atoms, 6×6×6 k-mesh, light settings) to 25 min (64 atoms, 150 k-points) on 16 vCPUs (AMD EPYC), summing to 43 min.", "r²SCAN relaxation, 3 runs (spin-polarised): from 7 s (8 atoms, 500 k-points, 4 steps) to 18 min (64 atoms, 4×4×4 k-mesh, 7 steps) on 16 vCPUs (AMD EPYC), summing to 30 min.", "r²SCAN relaxation, 3 runs (8 atoms, spin-polarised): from 13 s to 16 s (both of those: 108 k-points, 5 steps) on 4 vCPUs (Intel Xeon), summing to 44 s.", "r²SCAN single point with band energies, 2 runs (8 atoms, 864 k-points, bands at 85 k-points, spin-polarised): 5 to 8 s each on 16 vCPUs (AMD EPYC).", "The learned potential PET-OMat, relaxations of the shaken end members, with the choice of their supercell, 2 runs (64 atoms): 27 to 30 s each on 4 vCPUs (AMD EPYC).", "icet and the learned potential PET-OMat, search for a special quasirandom structure, and its relaxation to start DFT from, 2 runs (64 atoms): 24 s each on 4 vCPUs (AMD EPYC).", "Together these used 21 vCPU-hours.", "Its runs, timed or not, include those on its pure end members."]}}